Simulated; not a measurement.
{"formula": "Bi3AsS6", "space_group": "P2_1/m", "property": "effective masses", "method": {"name": "r²SCAN+rVV10 without spin–orbit coupling or phonons, as the bare bands' conductivity masses, averaged over each edge's carriers at 300 K", "program": "The DFT code and BoltzTraP2 26.3.1", "known_error": "In our tests against HSE06 with spin–orbit coupling, r²SCAN's mean masses were 8% off for the electrons of 12 semiconductors and 13% off for the holes of nine, which were mostly too light."}, "notes": ["The layers lie in the bc plane.", "By the lengths of its bonds it only just counts as layered, so the mass within its layers needn't be that of separate sheets.", "A carrier's mass is the harmonic mean over directions.", "The distance to the next band is the least at one k-point, among the states within 0.1 eV of the edge.", "Spin–orbit coupling on its heavy atoms can change the masses markedly.", "Coordinates of k are in the reciprocal axes of the conventional cell.", "The remaining notes are on the crystal's structure and ground state.", "The ground state's two gaps alone don't show whether spin–orbit coupling has inverted the bands.", "Without spin–orbit coupling, the gap in r²SCAN+rVV10 of a compound of Pb, Bi or Po can be far wider than the real one, as it is in PbTe and Bi₂Te₃."], "structure": {"cell": {"a": 11.838, "b": 3.875, "c": 11.789, "beta": 108.04}, "sites": [["Bi", "2e", 0.0411, 0.25, 0.3344], ["Bi", "2e", 0.4315, 0.25, 0.8499], ["Bi", "2e", 0.6553, 0.25, 0.5718], ["As", "2e", 0.8092, 0.25, 0.0406], ["S", "2e", 0.0577, 0.25, 0.8986], ["S", "2e", 0.2282, 0.25, 0.2622], ["S", "2e", 0.3945, 0.25, 0.0667], ["S", "2e", 0.4352, 0.25, 0.6079], ["S", "2e", 0.7528, 0.25, 0.2061], ["S", "2e", 0.8723, 0.25, 0.5096]], "relaxed_in": "r²SCAN+rVV10", "starting_structure": "a calculated one from the Alexandria database"}, "values": {"electron_mass_mₑ": 0.34, "electron_masses_by_direction_mₑ": {"along b": 0.14, "at 9° from the normal to the ab plane": 1.0, "at 9° from a": 1.2}, "electron_mass_within_layers_mₑ": 0.25, "electron_density_of_states_mass_mₑ": 0.51, "effective_density_of_conduction_states_at_300_K_per_cm3": 9.2e+18, "conduction_bottom_at": "Γ", "distance_to_the_next_conduction_band_eV": 0.57, "hole_mass_mₑ": 1.6, "hole_masses_by_direction_mₑ": {"along b": 0.97, "at 7° from a": 1.9, "at 7° from the normal to the ab plane": 2.8}, "hole_mass_within_layers_mₑ": 1.4, "hole_density_of_states_mass_mₑ": 3.6, "effective_density_of_valence_states_at_300_K_per_cm3": 1.7e+20, "valence_top_at": "near k = (0.52, 0.16, −0.3)", "distance_to_the_next_valence_band_eV": 0.07}, "ground_state": {"method": "r²SCAN+rVV10", "program": "dft", "energy_above_hull_meV_per_atom": 71, "magnetic_order": "none"}, "run_times": {"this_property": ["r²SCAN+rVV10 single point with band energies, 7 runs (20 atoms, 48 k-points): from 10 s (bands at 1 k-point) to 47 s (bands at 257 k-points) on 16 vCPUs (AMD EPYC), summing to 3.2 min.", "BoltzTraP2, band interpolation and Boltzmann transport (20 atoms, 5 bands, 687 irreducible k-points): 18 s on 4 vCPUs (AMD EPYC).", "Together these used 53 vCPU-minutes."]}}